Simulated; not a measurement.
{"step": "Ti(N(CH3)2)4* + H* → Ti(N(CH3)2)3* + HN(CH3)2*", "face": "Al₃Ti(110)", "about": "Part of a network of reactions for the thermal atomic layer deposition of Al3Ti on itself. The slab was cut from the crystal at rev-vdW-DF2's lattice (a = 3.833, c = 8.610 Å), and is 8.1 Å thick, with its lowest 57% of atoms held and Al outermost. In rev-vdW-DF2 it had the lowest surface energy of 23 endings of 9 low-index faces that aren't polar, each in its smallest cell, at chemical potentials midway between those of the film's equilibria with its two neighbouring solids. In rev-vdW-DF2's tests of this slab with Cl, CO and an adatom, a finer k-mesh than the energies' moved an energy of adsorption by up to 0.03 eV (1.9%), a wider cell (where the site was the same) by 0.007 eV (0.5%), and more held layers by 0.07 eV (4.5%), where the percentages are of those energies' mean size.", "method": "Plane-wave PAW DFT in our DFT code. rev-vdW-DF2 made the structures and vibrations, from starts that learned potentials proposed, and r²SCAN+rVV10, optB88-vdW and RPBE are single points on those structures. optB88-vdW is close kin to rev-vdW-DF2, so their agreement shows little, and RPBE has no dispersion, so it binds large fragments too weakly. A star marks what is adsorbed. Each fragment is alone in its cell on a clean face, where a film that grows is crowded and rough. Energies are electronic, with no zero-point energy unless they say so. The slab is Al88Ti24, with its lowest 64 atoms held, in a cell of 1.87 nm² by 27.5 Å, with a dipole correction. Its k-mesh is 2×2 shifted for structures and 2×2 shifted for energies, which are extrapolated from a Gaussian smearing of 0.2 eV. Each energy had a search for lower electronic states. rev-vdW-DF2's also tested for a magnet, and the other methods have spin only where it found one. Wavenumbers are with the slab held still, so by the reduced mass the stretch of a bond to one of its atoms is too low, by up to about half where that atom is much the lighter. Reactants and products are each at their lowest found, and apart, from runs that aren't among those timed here. For a metal complex that any cycle doses, a whole silane, H2, O2, O3 and N2O, that is only among the forms in which it lands from the gas. Atoms count as bonded within 1.22 times the sum of their covalent radii plus 0.1 Å, and hollows of different stacking aren't told apart.", "search": "The learned potential PET-MAD began 36 scans and 80 guesses with the bonds half made, and refined the lowest. Another learned potential climbed from 32 copies of the lowest tops. DFT tried 1 of the lowest paths, and a lower one may exist. Moves between sites and conformers are taken to be faster than the step. One calculator jumped between all these structures, which is the likely cause of any warning on its trajectory's energy.", "known_errors": ["Against 15 barriers of small molecules on Ru, Rh, Ir and NiAl, derived from measurements (three are those of functionals that match molecular beams, one of them RPBE), the mean absolute error was 0.41 eV (46% of the mean size) in rev-vdW-DF2, 0.50 (55%) in r²SCAN+rVV10, 0.35 (39%) in optB88-vdW and 0.16 (18%) in RPBE. On average rev-vdW-DF2 put the 7 from the gas 0.56 eV (77%) too low, the 5 splittings on the surface 0.29 eV (31%) too low and the 3 recombinations 0.28 eV (22%) too high. In rev-vdW-DF2, 29 differences between them of over 0.2 eV (0.87 on average) were 58% off, and 86% had the right sign. So rev-vdW-DF2 missed our pass mark (0.2 eV and 25%, with differences under 50% off and 85% right in sign). RPBE met it. Trends between faces are barely tested. No measured case had a halogen, a precursor or a large ligand, or was on Mo or a silicide.", "In all 26 whole reactions that were checked against tabulated enthalpies (of metal halides, carbonyls and RuO₄), all four methods put the way from the gaseous precursor to the film too far uphill, by a mean 1.6 to 1.9 eV a molecule (47% to 57% of the mean size). Their spread doesn't show this error, and how it's shared among the steps is unknown.", "A random 162 steps were searched again on PET-MAD alone, about three times as hard and from another seed. In rev-vdW-DF2 its top was over 0.1 eV lower (about 14% of a typical barrier) in 24, and that much higher in 11. Only 10 of the lower ones were converged saddles that lead to the products, and those were at most 0.5 eV lower.", "As a test of the program alone, VASP made r²SCAN+rVV10 single points on the same structures for 1099 steps of smaller fragments without spin. Its barriers differed from our DFT code's by a mean 0.004 eV (0.6% of their mean size), and by at most 0.03."], "outcome": "On the lowest proposed path DFT couldn't converge this step's saddle, so the barrier is only an estimate, which may be too high or too low. The top is no stationary point: DFT relaxed it with its reacting coordinates held where PET-MAD's path was highest, and with springs on any other bond within the adsorbate that was about to part. ", "reaction_energy_eV": {"rev-vdW-DF2": -1.19, "r²SCAN+rVV10": -1.32, "optB88-vdW": -1.1, "RPBE": -1.58, "range": "0.48 eV, 37% of their mean size (0.22 eV without RPBE)", "signs": "agree"}, "in_rev-vdW-DF2": {"apart": {"Ti(N(CH3)2)4*": "Ti to 2 Al and 1 Ti; N to 1 Al (×2)", "H*": "H to 2 Al and 1 Ti", "Ti(N(CH3)2)3*": "Ti to 4 Al and 1 Ti; N to 1 Al (×2)", "HN(CH3)2*": "N to 1 Al"}, "at_the_top": {"bonds_to_the_slab_Å": {"Ti1–Al(s)": [3.1], "N6–Al(s)": [1.93], "N24–Al(s)": [2.09], "H38–Al(s)": [1.79, 1.88], "H38–Ti(s)": [1.9]}, "own_bonds_Å": {"C2–N6": 1.46, "N6–C7": 1.46, "Ti1–N15": 1.89, "C11–N15": 1.45, "N15–C16": 1.46, "Ti1–N24": 2.03, "C20–N24": 1.47, "N24–C25": 1.47, "Ti1–N33": 1.94, "C29–N33": 1.46, "N33–C34": 1.45}, "bader_charge_e": "not given, as its basins were doubtful", "work_function_eV": {"clean": 4.31, "with_it": 3.25}, "d_band_centre_of_the_bonded_atoms_when_clean_eV": 1.23, "moment_of_the_cell_μB": 0.14, "largest_move_of_a_slab_atom_Å": 0.3, "wavenumbers_cm-1": "79i 48 51 59 68 77 82 105 120 131 139 144 154 173 186 189 196 204 212 216 229 252 253 275 284 292 296 314 318 323 344 352 362 406 423 484 494 552 563 750 878 905 912 945 992 1014 1023 1027 1035 1043 1050 1057 1067 1093 1095 1104 1105 1115 1123 1124 1132 1198 1204 1220 1229 1334 1371 1381 1382 1383 1384 1397 1400 1402 1408 1409 1414 1415 1419 1423 1428 1429 1433 1436 1441 1442 1447 1451 1454 1466 2793 2817 2841 2845 2861 2862 2867 2871 2887 2889 2892 2896 2898 2902 2930 2935 2953 2963 2973 2987 3003 3022 3068 3084"}}, "notes": ["Ti(N(CH3)2)4* is taken as it lands from the gas, with no full bond from its Ti to the slab. A form with one may be much lower, and may be the one in which it lands on another face.", "Whatever has over nine atoms other than H is in a wider cell than the rest. Each energy is taken against its own cell's clean slab."], "doubts": ["Some of these results are doubtful; see the notes after them."], "notes_on_the_results": {"doubts": ["The top has a moment in r²SCAN+rVV10 that differs from rev-vdW-DF2's by over 2 μB, so that energy may include the slab's own magnetism."]}, "run_times": ["a search for a fragment's poses with the learned potential PET-MAD (149 atoms): 3,230 s on 16 vCPUs (Intel Xeon).", "a search for a step's saddles with the learned potential PET-MAD (150 atoms): 5,293 s on 16 vCPUs (AMD EPYC).", "rev-vdW-DF2 search for a saddle and its ends in our DFT code, with the learned potential PET-MAD choosing the steps (150 atoms): 8,064 s on 16 vCPUs (Intel Xeon).", "rev-vdW-DF2 relaxation of a slab in our DFT code (112 atoms): 39 s on 16 vCPUs (AMD EPYC).", "rev-vdW-DF2 single point on a slab in our DFT code, with a search for lower electronic states, 3 runs (112 to 150 atoms): 21 to 342 s each on 16 vCPUs (AMD EPYC).", "r²SCAN+rVV10 single point on a slab in our DFT code, with a search for lower electronic states, 2 runs (112 to 150 atoms): 121 to 971 s each on 16 vCPUs (AMD EPYC).", "optB88-vdW single point on a slab in our DFT code, with a search for lower electronic states, 2 runs (112 to 150 atoms): 41 to 576 s each on 16 vCPUs (AMD EPYC, Intel Xeon).", "RPBE single point on a slab in our DFT code, with a search for lower electronic states, 2 runs (112 to 150 atoms): 27 to 186 s each on 16 vCPUs (AMD EPYC).", "searches for saddles and their ends with a learned potential, and not DFT (150 atoms): 8 s on one shared H100.", "rev-vdW-DF2 force constants of an adsorbate by finite differences in our DFT code, 7 runs (150 atoms): 637 to 2,499 s each on 16 vCPUs (AMD EPYC, Intel Xeon)."]}